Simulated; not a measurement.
{"formula": "NbSbO4", "space_group": "Cm", "property": "orbital make-up of the electronic states", "method": {"name": "r²SCAN, with Löwdin's projections of the states", "program": "our DFT code", "known_error": "In our tests on 61 crystals, our DFT code and VASP agreed within 0.05 eV on a centre and 1 point on a share nine times in ten, but another choice of orbitals often changes a share by 10 to 60% of itself, and typically moves a centre by 0.1 eV, or by 0.3 for an early metal's d and 0.7 for a metal's p."}, "notes": ["Our DFT code projects the states on free atoms' orbitals, made orthogonal by Löwdin's method, and our own script averages over energy, so counts and shares are approximate.", "A shell's centre is the mean energy of the middle 80% of its filled states, over all its element's atoms, and its marks are the means around their 10% and 90% points. Its count includes its share of the bonds, so a formally empty shell has one too.", "What a shell has below the lowest energy that is counted, as in the 2s bands of N, O and F, is left out, so its count can be short.", "Energies are from the valence-band top, and states are counted down to −12 eV, or −17 for Sb 5s. A shell may have gaps between its marks, so its centre is a mean and needn't be a level. Weight in a distant band can pull a mark far out, and the centre too.", "The shares of the highest filled and the lowest empty state are means over any states that are degenerate with them. Those within 0.3 eV can differ, since a flatter band nearby can outweigh that state.", "The rest of the states lies in shells that aren't named, such as most elements' outer s, or in no orbital, as between the atoms. Most metals' empty p shells aren't projected on, so their neighbours' counts and shares take in part of that weight.", "These states are calculated without spin–orbit coupling, which would split Sb 5p.", "The remaining notes are on the crystal's structure and ground state.", "The gap in r²SCAN is typically 20 to 30% too narrow, by our tests."], "values": {"filled_shells": {"Nb 4d": {"electrons_per_atom": 2.5, "centre_eV": -4.18, "lower_mark_eV": -6.0, "upper_mark_eV": -2.2}, "Sb 5s": {"electrons_per_atom": 1.6, "centre_eV": -5.83, "lower_mark_eV": -9.0, "upper_mark_eV": -0.5}, "Sb 5p": {"electrons_per_atom": 1.4, "centre_eV": -3.5, "lower_mark_eV": -5.8, "upper_mark_eV": -0.6}, "O 2p": {"electrons_per_atom": 4.9, "centre_eV": -3.12, "lower_mark_eV": -5.8, "upper_mark_eV": -1.2}}, "shares_within_0.3_eV_of_the_valence_band_top_percent": {"O 2p": 65, "Sb 5s": 21, "Sb 5p": 10, "Nb 4d": 1, "the rest": 3}, "shares_within_0.3_eV_of_the_conduction_band_bottom_percent": {"Nb 4d": 79, "O 2p": 18, "Sb 5p": 1, "the rest": 2}, "shares_of_the_highest_filled_state_percent": {"O 2p": 66, "Sb 5s": 22, "Sb 5p": 9, "Nb 4d": 1, "the rest": 3}, "shares_of_the_lowest_empty_state_percent": {"Nb 4d": 81, "O 2p": 16, "Sb 5p": 2, "the rest": 1}}, "structure": {"cell": {"a": 11.539, "b": 3.87, "c": 4.136, "beta": 93.16}, "sites": [["Nb", "2a", 0, 0, 0], ["Sb", "2a", 0.2919, 0, 0.6607], ["O", "2a", -0.0001, 0, 0.4308], ["O", "2a", 0.1609, 0, 0.9525], ["O", "2a", 0.4581, 0, 0.9196], ["O", "2a", 0.8236, 0, 0.8555]], "relaxed_in": "r²SCAN", "starting_structure": "a calculated one from the Alexandria database"}, "ground_state": {"method": "r²SCAN", "program": "our DFT code", "energy_above_hull_meV_per_atom": 66, "magnetic_order": "none"}, "notes_on_the_results": {"notes": ["The remaining notes are on the crystal's structure and ground state.", "The crystal lies 66 meV per atom above another structure of this formula, a measured one (COD 1530606) in space group Pna2_1."]}, "run_times": {"this_property": ["Our DFT code, r²SCAN single point with density of states (6 atoms, 294 k-points, 3,150-point k-mesh for the density of states): 24 s on 16 vCPUs (AMD EPYC)."]}}